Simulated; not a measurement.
{"formula": "Mg2ZnTe3", "space_group": "Cc", "property": "band gap", "method": {"name": "HSE06, without phonons or spin–orbit coupling, but for the values that name the coupling", "program": "dft", "known_error": "In our tests on 150 semiconductors to which it gave 1 to 4 eV, HSE06 missed the measured gap by 0.3 eV on average, and was up to about 1 eV too narrow in ionic ones."}, "notes": ["The change that spin–orbit coupling makes to the gap is from HSE06 made self-consistent with it.", "In our tests on 16 gaps under 4 eV, HSE06 with the coupling was 0.2 eV narrower than measured on average, and it can be 1 eV narrower in an ionic crystal."], "structure": {"cell": {"a": 7.737, "b": 13.444, "c": 7.714, "beta": 109.17}, "sites": [["Mg", "4a", 0, 0.0841, 0], ["Mg", "4a", 0.0006, 0.253, 0.5006], ["Zn", "4a", 0.0012, 0.4199, 0.0014], ["Te", "4a", 0.3633, 0.4159, 0.1189], ["Te", "4a", 0.3799, 0.2421, 0.6199], ["Te", "4a", 0.3824, 0.077, 0.1364]], "relaxed_in": "r²SCAN+rVV10", "starting_structure": "a calculated one from the Alexandria database"}, "values": {"band_gap_eV": 2.93, "gap_type": "direct", "valence_top_at": "Γ", "conduction_bottom_at": "Γ", "least_direct_gap_eV": 2.93, "band_gap_with_spin_orbit_eV": 2.64, "least_direct_gap_with_spin_orbit_eV": 2.64}, "ground_state": {"method": "r²SCAN+rVV10", "program": "dft", "energy_above_hull_meV_per_atom": 14, "band_gap_eV": 2.6, "band_gap_with_spin_orbit_eV": 2.35, "magnetic_order": "none"}, "run_times": {"this_property": ["HSE06 single point with band energies (12 atoms, 3×3×3 k-mesh, bands at 3 k-points): 56 s on 16 vCPUs (Intel Xeon).", "HSE06 single point (12 atoms, 12 k-points): 15 s on 16 vCPUs (Intel Xeon).", "HSE06+SOC single point (12 atoms, 12 k-points): 2.2 min on 16 vCPUs (AMD EPYC).", "Together these used 54 vCPU-minutes."]}}